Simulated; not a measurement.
{"material": "amorphous SiO₂/largely crystalline HfO₂ with an oxide layer of In, at 3.6×10¹⁴ cations/cm²", "family": "thinner and thicker dipole layers between amorphous silica and largely crystalline hafnia", "design": {"dopant": "In", "codopant": null, "share": 50, "cations": 4}, "added_cations_1e14_per_cm2": {"In": 3.63}, "method": "Learned potentials made this structure. NEP89 quenched the two films, and PET-MAD relaxed them, and then, with every mass set to 25 u, melted the middle of the stack at 5000 K, held it at 3200 K for 4.5 ps, cooled it to 1400 K in 9 ps and then to 100 K, and relaxed it. r²SCAN at 500 eV (PAW, Γ point, dipole correction) then relaxed it for up to 12 steps, towards 0.12 eV/Å. Atoms tagged 0 stayed where the potentials put them, and those tagged 2 moved as one body. The undoped stacks' and crystalline oxides' values were calculated beforehand in the DFT code, with the same PAW files. A threshold shift is the vacuum step of a blank, which is the same stack with a layer of HfO₂, less this stack's. The blank's layer has as many cations as this one. What HSE06 adds to the blank is taken from a blank with eight. No cell was tested for whether bonds still join the silica to the hafnia.", "check_against_measurements": "At this dose the method failed its check. With La, Al and Y, mean shifts from the blank were 0.165 V off, where predicting no shift gives 0.166, though the three came out in the measured order. From the stack with no layer, which wasn't the check's zero, they were 0.05 V off. The measured values were interpolated or scaled from other doses, and the other elements and quantities are unchecked at this one. No measured shift was compared for In.", "limits": "There is no silicon channel, gate metal or fixed charge, and the layer was put at the interface by hand. The potentials have no explicit long-range electrostatics. PET-MAD's energies favour large dipoles more than r²SCAN's do, so it probably exaggerates differences between layers. The slab's free faces can set its gap. The melt's height is fixed by an assumed volume for each oxide, which the added thickness mostly repeats.", "note": "This is one small glass. Its step scatters from glass to glass by 0.6 to 1.2 V, depending on the layer, so only the mean of many is a prediction. A state's shares are as the DFT code divides it among the atoms, and another division would give other shares.", "zero_of_the_shifts": "The blank only adds HfO₂ to HfO₂, which should shift nothing, yet its vacuum step lies 0.21 ± 0.05 V from that of the stack with no layer, for an unknown cause. So the zero of these shifts is unsure by about that much, and those from the blank were mostly more negative than the measured ones. This layer's mean shift is negative from the blank and positive from the stack with no layer, so the calculation doesn't show which way it moves a threshold.", "threshold_shift_of_all_cells_V": {"mean": -0.152, "standard_error": 0.062, "cells": 127, "mean_from_the_stack_with_no_layer": 0.06}, "r2SCAN": {"vacuum_step_hafnia_less_silica_eV": 0.68, "slab_gap_eV": 3.002, "highest_filled_state_shares": {"Si": 0.0, "O": 0.95, "Hf": 0.04, "In": 0.0}, "lowest_empty_state_shares": {"Si": 0.07, "O": 0.54, "Hf": 0.04, "In": 0.35}, "threshold_shift_V": -1.178, "largest_force_left_eV_per_angstrom": 0.089, "dopants": {"In": {"effective_coordination_number": 4.66, "oxygen_bond_angstrom": 2.126, "share_of_its_oxygens_on_Si": 0.47, "share_of_its_oxygens_on_Hf": 0.68}}, "Si_O_Si_bridges": 40, "oxygens_on_one_Si": 16, "O_O_bonds": 0}, "structure_from_the_learned_potentials": {"cell_angstrom": [10.5, 10.5, 29.0], "elements": "Si O O Si Si Si Si O O Si Si O Si O O O O O O Si O O Si O O O O Si O Si O Si O O O O O O Si O O O Si O Si O Si Si O Si O Si Si O O Si O O O O O O O Si O Si O O O O O O O O O O Hf O O O O O O Hf Hf O Hf Hf Hf Hf O Hf O O Hf Hf Hf O O O O O O Hf Hf O O O O O O O Hf O O Hf O O O O O Hf O Hf O O O O O O O Hf O Hf O Hf Hf O O O Hf O Hf Hf In In O O O O In O O In", "tags": "1110011111001010100011011001101010001010101110000111001010011011011101011112112112111111121112112111212211211121221112212111221212211211211122111111111111", "positions_angstrom": [[3.935, 0.481, 11.023], [4.243, 4.264, 10.862], [5.013, 7.444, 11.974], [3.596, 3.694, 6.781], [5.059, 10.08, 8.6], [9.449, 3.204, 11.78], [3.081, 4.57, 11.911], [10.161, 1.854, 11.339], [2.397, 5.91, 16.581], [3.244, 9.941, 16.264], [6.963, 6.134, 8.368], [6.933, 4.547, 8.658], [9.51, 0.352, 11.336], [4.485, 0.013, 5.39], [6.483, 5.354, 12.049], [4.47, 0.942, 7.904], [2.655, 0.401, 12.079], [0.477, 1.61, 8.047], [4.698, 9.013, 7.453], [1.615, 8.083, 7.239], [3.7, 5.348, 13.206], [10.389, 5.945, 9.47], [4.222, 6.594, 6.733], [10.416, 4.442, 11.538], [8.102, 3.528, 10.928], [10.227, 4.294, 7.39], [6.672, 10.283, 8.767], [4.062, 6.994, 13.238], [6.436, 2.427, 13.171], [5.058, 1.201, 6.387], [9.053, 3.196, 13.368], [3.952, 9.093, 5.989], [9.829, 10.368, 9.824], [4.401, 7.62, 5.453], [2.312, 8.982, 6.03], [0.42, 6.954, 7.167], [2.073, 5.58, 11.118], [8.428, 6.353, 7.665], [4.368, 3.108, 9.75], [5.656, 6.439, 7.476], [10.177, 9.912, 12.415], [4.059, 3.789, 8.328], [6.606, 0.877, 12.698], [3.508, 1.823, 10.22], [7.264, 3.26, 9.565], [4.502, 2.638, 5.936], [7.608, 0.792, 7.868], [0.862, 3.185, 7.865], [8.03, 2.126, 8.74], [8.573, 7.369, 13.651], [5.132, 6.477, 17.121], [0.829, 4.94, 10.311], [9.959, 5.845, 7.906], [2.048, 3.235, 6.764], [7.932, 0.564, 11.792], [10.395, 0.1, 8.301], [6.752, 6.894, 9.84], [1.39, 3.783, 9.291], [3.802, 5.15, 6.132], [4.17, 9.8, 9.929], [2.494, 7.527, 13.317], [8.996, 0.065, 7.439], [3.818, 1.874, 13.92], [6.518, 6.862, 11.473], [0.916, 9.347, 8.04], [2.48, 1.781, 13.089], [5.87, 2.566, 9.915], [7.771, 7.632, 12.214], [6.688, 1.162, 6.552], [2.313, 3.208, 12.316], [2.917, 7.122, 7.648], [10.197, 7.668, 13.662], [4.085, 0.169, 19.553], [4.26, 0.723, 16.535], [9.877, 9.722, 18.877], [6.846, 0.323, 23.61], [6.248, 7.841, 16.134], [9.53, 1.179, 15.88], [8.776, 6.099, 21.97], [0.991, 4.417, 14.875], [3.978, 3.187, 16.504], [10.04, 4.059, 21.228], [6.59, 1.585, 18.769], [0.074, 0.483, 17.52], [0.558, 4.669, 17.212], [3.932, 8.682, 17.045], [5.272, 2.128, 15.241], [6.224, 6.072, 18.795], [0.31, 2.432, 20.264], [5.374, 5.9, 22.479], [9.205, 7.571, 19.868], [5.668, 2.329, 20.584], [4.104, 5.583, 19.1], [3.686, 9.491, 22.438], [5.882, 10.158, 18.886], [10.42, 5.969, 20.622], [7.713, 7.678, 21.264], [6.557, 9.611, 16.966], [7.744, 8.255, 14.772], [6.491, 0.164, 14.155], [6.758, 4.901, 23.453], [1.13, 1.448, 13.886], [0.478, 7.6, 21.734], [5.606, 9.942, 22.419], [10.45, 2.738, 14.966], [6.507, 8.369, 19.623], [7.52, 2.766, 21.52], [6.452, 6.051, 20.779], [6.93, 4.286, 18.528], [3.493, 7.952, 20.048], [2.098, 2.562, 21.354], [1.15, 7.557, 18.564], [2.85, 0.634, 21.182], [6.172, 7.97, 22.59], [9.98, 5.423, 18.705], [9.705, 7.694, 17.791], [4.099, 2.725, 19.308], [6.492, 0.355, 20.802], [4.732, 4.186, 21.456], [1.989, 0.002, 17.124], [3.62, 6.631, 22.982], [3.093, 4.248, 20.314], [10.382, 6.469, 16.359], [3.075, 7.214, 18.265], [8.655, 9.357, 21.881], [9.999, 0.891, 21.325], [8.331, 5.83, 14.078], [9.011, 2.486, 23.559], [1.649, 3.747, 18.839], [1.947, 5.725, 20.947], [4.566, 1.377, 22.006], [7.93, 2.823, 17.672], [9.72, 9.283, 16.495], [8.288, 1.015, 22.44], [5.829, 4.19, 14.971], [10.286, 9.324, 20.763], [8.412, 4.142, 22.655], [1.165, 2.469, 16.718], [1.525, 1.091, 19.286], [9.553, 2.035, 18.636], [2.57, 7.758, 21.737], [1.565, 9.689, 21.486], [2.888, 1.97, 17.811], [7.178, 4.309, 13.522], [8.023, 10.327, 15.545], [1.059, 6.436, 14.657], [5.307, 0.478, 11.832], [9.337, 3.79, 16.453], [4.884, 7.093, 14.628], [7.598, 7.046, 17.448], [4.158, 5.133, 15.807], [2.775, 9.645, 14.781], [7.047, 1.913, 16.15], [1.324, 9.396, 13.38]]}, "structure_after_r2SCAN": {"cell_angstrom": [10.5, 10.5, 29.0], "elements": "Si O O Si Si Si Si O O Si Si O Si O O O O O O Si O O Si O O O O Si O Si O Si O O O O O O Si O O O Si O Si O Si Si O Si O Si Si O O Si O O O O O O O Si O Si O O O O O O O O O O Hf O O O O O O Hf Hf O Hf Hf Hf Hf O Hf O O Hf Hf Hf O O O O O O Hf Hf O O O O O O O Hf O O Hf O O O O O Hf O Hf O O O O O O O Hf O Hf O Hf Hf O O O Hf O Hf Hf In In O O O O In O O In", "tags": "1110011111001010100011011001101010001010101110000111001010011011011101011112112112111111121112112111212211211121221112212111221212211211211122111111111111", "positions_angstrom": [[3.968, 0.506, 11.012], [4.289, 4.322, 10.832], [5.074, 7.555, 11.864], [3.596, 3.694, 6.781], [5.059, 10.08, 8.6], [9.525, 3.238, 11.739], [3.13, 4.66, 11.874], [10.222, 1.908, 11.229], [2.563, 6.029, 16.519], [3.438, 10.081, 16.17], [6.963, 6.134, 8.368], [6.933, 4.547, 8.658], [9.549, 0.417, 11.314], [4.485, 0.013, 5.39], [6.521, 5.439, 11.945], [4.47, 0.942, 7.904], [2.689, 0.457, 12.058], [0.477, 1.61, 8.047], [4.698, 9.013, 7.453], [1.615, 8.083, 7.239], [3.746, 5.49, 13.134], [10.397, 5.955, 9.46], [4.222, 6.594, 6.733], [10.477, 4.491, 11.535], [8.164, 3.587, 10.903], [10.227, 4.294, 7.39], [6.672, 10.283, 8.767], [4.138, 7.138, 13.148], [6.496, 2.491, 13.04], [5.058, 1.201, 6.387], [9.14, 3.205, 13.319], [3.952, 9.093, 5.989], [9.886, 10.347, 9.836], [4.401, 7.62, 5.453], [2.312, 8.982, 6.03], [0.42, 6.954, 7.167], [2.123, 5.644, 11.045], [8.428, 6.353, 7.665], [4.399, 3.138, 9.757], [5.656, 6.439, 7.476], [10.152, 10.091, 12.523], [4.059, 3.789, 8.328], [6.665, 0.932, 12.612], [3.542, 1.855, 10.218], [7.288, 3.273, 9.572], [4.502, 2.638, 5.936], [7.608, 0.792, 7.868], [0.862, 3.185, 7.865], [8.03, 2.126, 8.74], [8.681, 7.429, 13.502], [5.336, 6.598, 16.968], [0.868, 4.974, 10.291], [9.959, 5.845, 7.906], [2.048, 3.235, 6.764], [7.957, 0.651, 11.652], [10.395, 0.1, 8.301], [6.779, 6.965, 9.774], [1.39, 3.783, 9.291], [3.802, 5.15, 6.132], [4.158, 9.816, 9.918], [2.58, 7.688, 13.21], [8.996, 0.065, 7.439], [3.936, 1.964, 13.808], [6.566, 6.952, 11.402], [0.916, 9.347, 8.04], [2.566, 1.865, 13.046], [5.897, 2.588, 9.936], [7.835, 7.719, 12.098], [6.688, 1.162, 6.552], [2.363, 3.298, 12.285], [2.917, 7.122, 7.648], [10.297, 7.714, 13.453], [4.294, 0.354, 19.39], [4.453, 0.863, 16.409], [10.024, 9.892, 18.724], [7.064, 0.503, 23.469], [6.412, 8.007, 16.021], [9.617, 1.374, 15.876], [8.994, 6.28, 21.829], [1.172, 4.529, 14.74], [4.142, 3.337, 16.39], [10.258, 4.239, 21.088], [6.809, 1.746, 18.619], [0.286, 0.652, 17.416], [0.784, 4.832, 17.108], [4.178, 8.83, 16.92], [5.401, 2.271, 15.132], [6.432, 6.202, 18.658], [0.512, 2.617, 20.142], [5.592, 6.08, 22.338], [9.425, 7.745, 19.728], [5.888, 2.513, 20.449], [4.323, 5.745, 18.972], [3.905, 9.671, 22.297], [6.098, 10.32, 18.76], [10.633, 6.156, 20.504], [7.931, 7.858, 21.123], [6.792, 9.781, 16.841], [7.906, 8.328, 14.644], [6.648, 0.228, 14.069], [6.976, 5.081, 23.312], [1.231, 1.511, 13.86], [0.696, 7.781, 21.593], [5.824, 10.122, 22.278], [10.586, 2.889, 14.911], [6.711, 8.55, 19.497], [7.738, 2.946, 21.379], [6.68, 6.22, 20.628], [7.16, 4.428, 18.389], [3.721, 8.119, 19.908], [2.316, 2.743, 21.214], [1.363, 7.766, 18.417], [3.068, 0.815, 21.041], [6.39, 8.15, 22.449], [10.224, 5.617, 18.572], [9.909, 7.856, 17.645], [4.312, 2.895, 19.184], [6.71, 0.535, 20.661], [4.95, 4.367, 21.315], [2.207, 0.127, 17.058], [3.838, 6.811, 22.841], [3.302, 4.414, 20.201], [10.57, 6.627, 16.211], [3.282, 7.373, 18.146], [8.873, 9.537, 21.74], [10.217, 1.071, 21.184], [8.449, 5.882, 13.902], [9.229, 2.667, 23.418], [1.872, 3.891, 18.706], [2.165, 5.906, 20.806], [4.785, 1.557, 21.865], [8.127, 2.947, 17.522], [10.005, 9.44, 16.299], [8.506, 1.196, 22.299], [5.92, 4.336, 14.792], [10.503, 9.509, 20.619], [8.63, 4.322, 22.514], [1.345, 2.583, 16.605], [1.722, 1.252, 19.17], [9.766, 2.219, 18.521], [2.788, 7.939, 21.596], [1.783, 9.87, 21.345], [3.094, 2.115, 17.724], [7.27, 4.376, 13.376], [8.241, 10.429, 15.394], [1.172, 6.539, 14.481], [5.351, 0.474, 11.796], [9.542, 3.976, 16.35], [4.995, 7.244, 14.511], [7.786, 7.227, 17.325], [4.3, 5.288, 15.692], [2.93, 9.763, 14.704], [7.198, 2.148, 15.96], [1.374, 9.554, 13.4]]}, "run_times": ["melt and quench of 2 cells with the learned potential PET-MAD, 64 runs (154 atoms): 1,990 to 5,156 s each on 4 vCPUs (AMD EPYC, Intel Xeon).", "r²SCAN relaxation, 127 runs (154 atoms): 94 to 569 s each on 16 vCPUs (AMD EPYC, Intel Xeon).", "HSE06 single point, 4 runs (154 atoms): 332 to 412 s each on 16 vCPUs (AMD EPYC)."]}